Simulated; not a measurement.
{"formula": "MnFe2O4", "space_group": "Fd-3m", "property": "surface energy and band edges", "of": {"face": "(1 0 0)", "termination": "half a plane of Mn, with 2 O at 0.97 Å beneath it as cut"}, "method": {"name": "r²SCAN+U (U = 1.7 eV on Mn and 2.5 eV on Fe) on a slab, with HSE06 for the band edges that are marked so", "program": "dft", "known_error": "Magnets with a gap are untested, and on ten faces of other crystals ionisation energies were on average 0.8 eV too low in r²SCAN and 0.4 eV off in HSE06, and up to 1.7 and 1.1 too low. No slab in those tests had a U."}, "notes": ["The slab was started in the crystal's magnetic order, and no other was tried at the face.", "The moments are sizes, for each element's outermost atoms, however deep those lie. Each is within a sphere whose radius is about 0.4 of its atom's shortest bond, so a change in that bond at the face changes the value by that alone.", "The cut leaves half of one plane on each side, and a face that ends in a whole plane can have very different values.", "The cut breaks 11.0 Fe–O (2.04 Å) and 5.5 Mn–O (2.01 Å) bonds per nm², for the two new faces together.", "With a U, the d or f electrons at a face may have several states, and no other was sought.", "The slab is bare and stoichiometric. A learned potential (PET-OMat) chose its cut and starting positions, from which r²SCAN+U relaxed it, with its middle held. A reconstruction may have been missed.", "The remaining notes are on the crystal's structure and ground state.", "In our tests on oxides, the gap in r²SCAN with a U missed measured ones by 0.5 eV on average, and was about as often too wide as too narrow.", "r²SCAN+U can choose the wrong magnetic order, or give one to a crystal that really has none."], "caution": "Some of these results are doubtful; see the notes after them.", "values": {"surface_energy_J_per_m2": 1.29, "ionisation_energy_eV": 5.02, "electron_affinity_eV": 3.99, "ionisation_energy_hse06_eV": 5.44, "electron_affinity_hse06_eV": 3.81, "gap_at_face_eV": 1.03, "tensile_surface_stress_averaged_over_directions_N_per_m": 1.1, "outer_atoms_move_out_from_slab_middle_A": {"Mn": -0.71}, "moment_within_spheres_of_topmost_atoms_μB": {"Mn": 3.92, "Fe": 3.84}, "their_moment_within_spheres_in_the_crystal_μB": {"Mn": 3.93, "Fe": 3.99}}, "structure": {"origin_choice": 2, "cell": {"a": 8.533}, "sites": [["Mn", "8a", 0.125, 0.125, 0.125], ["Fe", "16d", 0.5, 0.5, 0.5], ["O", "32e", 0.2613, 0.2613, 0.2613]], "relaxed_in": "r²SCAN+U (U = 1.7 eV on Mn and 2.5 eV on Fe)", "starting_structure": "a calculated one from the Materials Project", "slab": {"atoms": 140, "thickness_A": 21.3, "surface_cell": {"a": 8.53, "b": 8.53, "gamma": 90.0}}}, "ground_state": {"method": "r²SCAN+U", "program": "dft", "energy_above_hull_meV_per_atom": 0, "magnetic_order": "ferrimagnetic"}, "notes_on_the_results": {"notes": ["Those differ slightly, which adds to the error of any difference between the runs, and can by itself fail a check.", "Relaxing moves Mn atoms by up to 1.2 Å, so the values are of a face that has rearranged, and may no longer end as it was cut.", "Another cut of this face gives 1.27 J/m², as the mean of its two sides."]}, "run_times": {"this_property": ["The learned potential PET-OMat, first guess at the structure, which DFT may not use (14 atoms): 7 s on 4 vCPUs (Intel Xeon).", "The learned potential PET-OMat, screening and relaxations of candidate slabs, 4 runs: from 92 s (at most 96 atoms, 1 face) to 4.8 min (at most 96 atoms, 7 faces) on 16 vCPUs (AMD EPYC), summing to 11 min.", "r²SCAN+U single point, 21 runs (spin-polarised): from 27 s (28 atoms, 105 k-points) to 17 min (140 atoms, 45 k-points, cell with vacuum) on 16 vCPUs (AMD EPYC), summing to 61 min.", "r²SCAN+U single point, 8 runs (spin-polarised): from 14 s (14 atoms, 80 k-points) to 6.4 min (56 atoms, 20 k-points, cell with vacuum) on 4 vCPUs, summing to 12 min.", "r²SCAN+U relaxation in a fixed cell (84 atoms, 6 k-points, spin-polarised, cell with vacuum, 5 steps): 8 s on one H100 GPU.", "r²SCAN+U relaxation in a fixed cell, 5 runs (spin-polarised, cell with vacuum): from 80 s (84 atoms, 4 k-points, 5 steps) to 4.9 min (140 atoms, 6 k-points, 5 steps) on 16 vCPUs (AMD EPYC), summing to 16 min.", "r²SCAN+U relaxation in a fixed cell (56 atoms, 6 k-points, spin-polarised, cell with vacuum, 6 steps): 2.9 min on 4 vCPUs (Intel Xeon 6975P-C).", "r²SCAN+U single point with band energies, 4 runs (spin-polarised, cell with vacuum): from 5.6 min (84 atoms, 20 k-points, bands at 20 k-points) to 9.1 min (140 atoms, 8 k-points, bands at 14 k-points) on 16 vCPUs (AMD EPYC), summing to 31 min.", "r²SCAN+U single point with band energies (14 atoms, 4×4×4 k-mesh, bands at 1 k-point, spin-polarised): 9 s on 4 vCPUs (AMD EPYC).", "HSE06 single point (14 atoms, 4×4×4 k-mesh, spin-polarised): 25 s on 16 vCPUs (AMD EPYC).", "HSE06 single point, 3 runs (spin-polarised, cell with vacuum): from 2.7 min (84 atoms, 2 k-points) to 5.5 min (84 atoms, 4 k-points) on 16 vCPUs (AMD EPYC), summing to 11 min.", "HSE06 single point (84 atoms, 6 k-points, spin-polarised, cell with vacuum): 7.9 min on 32 vCPUs (AMD EPYC).", "r²SCAN+U relaxation in a fixed cell (140 atoms, 12 k-points, spin-polarised, cell with vacuum, 4 steps): 33 min on 32 vCPUs (AMD EPYC).", "r²SCAN+U single point (84 atoms, 12 k-points, spin-polarised, cell with vacuum): 12 min on 16 vCPUs (AMD EPYC).", "r²SCAN+U single point (84 atoms, 63 k-points, spin-polarised, cell with vacuum): 35 min on 32 vCPUs (AMD EPYC).", "Together these used 80 vCPU-hours and 8 s of an H100.", "These runs were for 7 cuts of its faces together."]}}